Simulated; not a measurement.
{"formula": "Co(VO)2(PO4)2·4H2O", "space_group": "P-1", "property": "Raman spectrum", "method": {"name": "harmonic modes at Γ, from force constants by displacements in r²SCAN+U", "program": "The DFT code, with our own scripts for the modes and their symmetries", "known_error": "In our tests on 11 magnets with a gap, ten of them with a U, half of 62 measured Raman lines were met within 1.2%, and nine in ten within 3.8%."}, "notes": ["Only a few kinds of bond are examined in naming a mode's motion, so it may also stretch others.", "Scattering by magnons is left out.", "The remaining notes are on the crystal's structure and ground state.", "The crystal's structure is within 0.1 Å of space group I4/m.", "In our tests on oxides, the gap in r²SCAN with a U missed measured ones by 0.5 eV on average, and was about as often too wide as too narrow.", "r²SCAN+U can choose the wrong magnetic order, or give one to a crystal that really has none.", "With a U, an order of the d orbitals can distort a crystal far more than it really does."], "caution": "The crystal's structure or ground state is in some doubt; see the notes after the results.", "values": {"lines_allowed_by_symmetry": 39, "strongest_line_cm-1": null, "strongest_line_percent_of_area": null, "strongest_line_efficiency_1e-9_per_cm_per_sr": null, "total_efficiency_1e-9_per_cm_per_sr": null, "lines": [{"frequency_cm-1": 88, "symmetry": "Ag", "kinetic_energy_and_motion": "O 96%; shifts H₂O groups"}, {"frequency_cm-1": 115, "symmetry": "Ag", "kinetic_energy_and_motion": "O 69%, V 28%"}, {"frequency_cm-1": 115, "symmetry": "Ag", "kinetic_energy_and_motion": "O 68%, V 29%"}, {"frequency_cm-1": 134, "symmetry": "Ag", "kinetic_energy_and_motion": "O 97%"}, {"frequency_cm-1": 149, "symmetry": "Ag", "kinetic_energy_and_motion": "O 65%, P 34%"}, {"frequency_cm-1": 187, "symmetry": "Ag", "kinetic_energy_and_motion": "O 73%; shifts H₂O groups"}, {"frequency_cm-1": 201, "symmetry": "Ag", "kinetic_energy_and_motion": "O 69%; shifts H₂O groups"}, {"frequency_cm-1": 209, "symmetry": "Ag", "kinetic_energy_and_motion": "V 67%, O 32%"}, {"frequency_cm-1": 221, "symmetry": "Ag", "kinetic_energy_and_motion": "O 93%; shifts H₂O groups"}, {"frequency_cm-1": 232, "symmetry": "Ag", "kinetic_energy_and_motion": "O 84%"}, {"frequency_cm-1": 232, "symmetry": "Ag", "kinetic_energy_and_motion": "O 88%"}, {"frequency_cm-1": 247, "symmetry": "Ag", "kinetic_energy_and_motion": "O 71%, V 16%"}, {"frequency_cm-1": 254, "symmetry": "Ag", "kinetic_energy_and_motion": "O 73%"}, {"frequency_cm-1": 302, "symmetry": "Ag", "kinetic_energy_and_motion": "O 90%; shifts H₂O groups"}, {"frequency_cm-1": 352, "symmetry": "Ag", "kinetic_energy_and_motion": "O 89%; shifts H₂O groups"}, {"frequency_cm-1": 425, "symmetry": "Ag", "kinetic_energy_and_motion": "O 62%, V 34%"}, {"frequency_cm-1": 426, "symmetry": "Ag", "kinetic_energy_and_motion": "O 64%, V 34%"}, {"frequency_cm-1": 446, "symmetry": "Ag", "kinetic_energy_and_motion": "O 98%"}, {"frequency_cm-1": 507, "symmetry": "Ag", "kinetic_energy_and_motion": "H 76%, O 17%; turns H₂O groups"}, {"frequency_cm-1": 534, "symmetry": "Ag", "kinetic_energy_and_motion": "H 60%, O 25%; turns H₂O groups"}, {"frequency_cm-1": 556, "symmetry": "Ag", "kinetic_energy_and_motion": "O 94%"}, {"frequency_cm-1": 574, "symmetry": "Ag", "kinetic_energy_and_motion": "O 56%, P 18%"}, {"frequency_cm-1": 580, "symmetry": "Ag", "kinetic_energy_and_motion": "O 47%, H 29%"}, {"frequency_cm-1": 629, "symmetry": "Ag", "kinetic_energy_and_motion": "O 69%, P 17%"}, {"frequency_cm-1": 769, "symmetry": "Ag", "kinetic_energy_and_motion": "H 82%; turns H₂O groups"}, {"frequency_cm-1": 817, "symmetry": "Ag", "kinetic_energy_and_motion": "H 93%; turns H₂O groups"}, {"frequency_cm-1": 851, "symmetry": "Ag", "kinetic_energy_and_motion": "H 96%; turns H₂O groups"}, {"frequency_cm-1": 856, "symmetry": "Ag", "kinetic_energy_and_motion": "H 96%; turns H₂O groups"}, {"frequency_cm-1": 989, "symmetry": "Ag", "kinetic_energy_and_motion": "O 96%; stretches P–O"}, {"frequency_cm-1": 1002, "symmetry": "Ag", "kinetic_energy_and_motion": "O 59%, P 41%; stretches P–O"}, {"frequency_cm-1": 1009, "symmetry": "Ag", "kinetic_energy_and_motion": "O 56%, P 41%; stretches P–O"}, {"frequency_cm-1": 1009, "symmetry": "Ag", "kinetic_energy_and_motion": "O 56%, P 41%; stretches P–O"}, {"frequency_cm-1": 1031, "symmetry": "Ag", "kinetic_energy_and_motion": "O 78%, V 21%; stretches V–O"}, {"frequency_cm-1": 1605, "symmetry": "Ag", "kinetic_energy_and_motion": "H 93%; bends H₂O groups"}, {"frequency_cm-1": 1621, "symmetry": "Ag", "kinetic_energy_and_motion": "H 93%; bends H₂O groups"}, {"frequency_cm-1": 3442, "symmetry": "Ag", "kinetic_energy_and_motion": "H 96%; stretches O–H symmetrically"}, {"frequency_cm-1": 3479, "symmetry": "Ag", "kinetic_energy_and_motion": "H 95%; stretches O–H"}, {"frequency_cm-1": 3500, "symmetry": "Ag", "kinetic_energy_and_motion": "H 92%; stretches O–H antisymmetrically"}, {"frequency_cm-1": 3508, "symmetry": "Ag", "kinetic_energy_and_motion": "H 93%; stretches O–H"}], "optical_modes_by_where_symmetry_allows_them": {"Raman": "39Ag", "infrared": "39Au"}}, "structure": {"cell": {"a": 6.252, "b": 6.252, "c": 7.977, "alpha": 112.9, "beta": 112.57, "gamma": 90.01}, "sites": [["Co", "1a", 0, 0, 0], ["V", "2i", 0.2756, 0.2764, 0.5533], ["H", "2i", 0.1179, 0.3042, 0.885], ["H", "2i", 0.2428, 0.4178, 0.1232], ["H", "2i", 0.2983, 0.7601, 0.8815], ["H", "2i", 0.4193, 0.8827, 0.1199], ["P", "2i", 0.2501, 0.7498, 0.5001], ["O", "2i", 0.0137, 0.2968, 0.6372], ["O", "2i", 0.1581, 0.1575, 0.3138], ["O", "2i", 0.1917, 0.2702, 0.002], ["O", "2i", 0.2698, 0.8097, 0.0023], ["O", "2i", 0.2952, 0.6211, 0.6372], ["O", "2i", 0.3387, 0.0147, 0.6367], ["O", "2i", 0.3806, 0.6598, 0.3637]], "relaxed_in": "r²SCAN+U (U = 2.3 eV on Co and 1 eV on V)", "starting_structure": "a measured one from the Crystallography Open Database"}, "ground_state": {"method": "r²SCAN+U", "program": "dft", "energy_above_hull_meV_per_atom": 0, "magnetic_order": "antiferromagnetic", "kind_of_order_is_decided_in_this_method": false}, "notes_on_the_results": {"notes": ["The lines' areas aren't calculated. The DFT code gives a magnet's only in a GGA, and in PBEsol without a U this one has no gap, or almost none.", "A separate calculation of its harmonic spectrum, by frozen waves, found no imaginary mode at its own wavevectors.", "The remaining notes are on the crystal's structure and ground state.", "The crystal's relaxation began in space group I4/m with 27 atoms in the primitive cell, and didn't keep that symmetry.", "The magnetic order is undecided, since the lowest states are too close to rank with confidence.", "The gap depends on the order: in r²SCAN+U and on the same k-points, another state, with a net moment of 5.0 μB per formula unit, has a gap that is 0.21 eV narrower."]}, "run_times": {"this_property": ["r²SCAN+U finite-difference Γ-point phonons with their ground state (54 atoms, 36 k-points, spin-polarised): 79 min on 16 vCPUs (AMD EPYC).", "PBEsol single point (54 atoms, 3×3×3 k-mesh, spin-polarised): 15 s on 16 vCPUs (Intel Xeon).", "Together these used 21 vCPU-hours."]}}